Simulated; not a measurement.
{"formula": "Ca5ZnO6", "space_group": "C2/m", "property": "point defect", "of": {"defect": "Ce on Ca's site", "site": ["Ca", "4g", 0, 0.3361, 0]}, "method": {"name": "r²SCAN supercell at one k-point, searched from several starting structures in PBEsol, corrected for its size, and set against HSE06's band edges", "program": "VASP 6.6.1, with our DFT code for the band edges and the permittivity, and pydefect 0.10.1 for the correction", "known_error": "Levels of a 4f shell weren't checked against measurement, but in r²SCAN Eu's lay 1.1 and 2.9 eV nearer the valence band, in two crystals, than an empirical model of spectra puts them; formation energies were 0.5 eV off for Schottky and Frenkel pairs, nearly all in halides, and a like calculation of neutral oxygen vacancies was 0.8 eV off."}, "notes": ["Only the nearest neighbours are listed, so longer bonds may be left out.", "The remaining notes are on the crystal's structure and ground state.", "The gap in r²SCAN is typically 20 to 30% too narrow, by our tests."], "caution": "Some of these results are doubtful; see the notes after them.", "values": {"stable_charges": null, "transition_levels": null, "formation_energy_with_fermi_level_at_valence_band_top_eV": null, "formation_energy_with_fermi_level_in_mid_gap_eV": null}, "structure": {"cell": {"a": 5.769, "b": 10.009, "c": 5.758, "beta": 109.37}, "sites": [["Ca", "2a", 0, 0, 0], ["Ca", "4g", 0, 0.3361, 0], ["Ca", "4h", 0, 0.1672, 0.5], ["Zn", "2d", 0, 0.5, 0.5], ["O", "4i", 0.2589, 0, 0.7417], ["O", "8j", 0.2444, 0.3381, 0.7465]], "relaxed_in": "r²SCAN", "starting_structure": "a calculated one from the Alexandria database"}, "ground_state": {"method": "r²SCAN", "program": "our DFT code", "energy_above_hull_meV_per_atom": 58, "magnetic_order": "none"}, "notes_on_the_results": {"notes": ["Charges from +2 to −4 were calculated, in a supercell of 72 atoms whose images lie 10.0 Å apart. There, at one mean-value k-point, away from Γ, VASP relaxed 33 defect structures with PBEsol, and then, with r²SCAN, the best at each charge that the defect held. A relaxation stops, often at its first step in the second functional, once it is predicted to gain under 4 meV more in the first or 8 meV in the second, and that gain is counted. One that runs out of steps may have up to 50 meV left. The size correction (after Kumagai and Oba) uses a static permittivity of 27 to 72 by axis. Of three sites it is on the one that is lowest at a charge of +2, by 0.05 and 0.06 eV in PBEsol. Its other charges were started only there, and on another site its levels may differ.", "The band edges are HSE06's, by our DFT code, 5.1 eV apart. Aligned by the mean electrostatic potential, HSE06's valence-band top lies 0.73 eV below r²SCAN's, and its conduction-band bottom 0.24 eV above r²SCAN's, whose gap is 4.17 eV with the supercell's settings. Unless it is said below, a deep level stays put while those edges move, so its depth changes by that edge's shift.", "The defect's levels aren't settled, since at a charge of −2 and −3 a run didn't finish or didn't settle.", "The study goes on without counting those runs of the defect, so none of the numbers below is settled. As the Fermi level rises through the gap, the defect's charge goes from +2 to +1, then −1, then −3. (+2/+1) lies 3.48 eV above the valence-band top and 1.66 eV below the conduction-band bottom. (+1/−1) lies 4.81 eV above the valence-band top and 0.33 eV below the conduction-band bottom. It takes more than one electron at once (negative U), and there the charge 0 lies 0.19 eV higher. (−1/−3) lies 4.94 eV above the valence-band top and 0.20 eV below the conduction-band bottom. It takes more than one electron at once (negative U), and there the charge −2 lies 0.23 eV higher.", "At a charge of +2, it has 6 O at 2.23 to 2.28 Å, where Ca had 6 O at 2.34 to 2.43 Å. At a charge of +1, with one unpaired electron and 93% of the atoms' spin on one Ce, it has 6 O at 2.35 to 2.41 Å, where Ca had 6 O at 2.34 to 2.43 Å. At a charge of −1, with one unpaired electron and 93% of the atoms' spin on one Ce, it has 6 O at 2.31 to 2.48 Å, where Ca had 6 O at 2.34 to 2.43 Å. At a charge of −3, with one unpaired electron and 93% of the atoms' spin on one Ce, it has 6 O at 2.31 to 2.45 Å, where Ca had 6 O at 2.34 to 2.43 Å.", "Formation energy, not settled: −0.59 eV with the Fermi level in mid-gap (−5.74 eV at the valence-band top and 1.82 eV at the conduction-band bottom), under the conditions of growth that favour the defect most, with chemical potentials, counted from the elements at 0 K, of −4.61 eV for Ce and −3.16 eV for Ca, in equilibrium with elemental Zn, solid CaO from the Materials Project, solid ZnO from the Materials Project and solid Ce₁₁O₂₀ from the Materials Project. Where the energy is below zero, the defect would form until it had moved the Fermi level. These energies put the crystal 58 meV per atom above its competing phases of other formulas, so it is taken as level with them, which narrows the chemical potentials' range or fixes them.", "At a charge of +1 the defect can capture a hole from the valence-band top, which frees 3.48 eV. Its luminescence isn't settled, since its levels aren't, so these numbers are only for information. The atoms then move, by 2.0 amu^½ Å in mass-weighted distance, and give 1.21 eV to phonons, so the emission peaks at 2.27 eV. Of that relaxation, 0.47 eV is the correction for the cell's size, mostly for the ions' polarisation beyond it. The motion and its forces are only those within the cell. By the forces that set off that motion, the phonons' mean energy is 61 meV, and so the Huang–Rhys factor is 20. That makes the band 0.64 eV wide at half its height in the cold, and 0.71 eV at 300 K. The two states' parabolas cross 1.1 eV up, which is the classical barrier to capture without light. Any error in HSE06's gap passes into these energies.", "At a charge of −2 and −3 at least one starting structure didn't settle, or rearranged the whole cell, and is left out. Where Ce has a partly filled d or f shell, its levels are less sure, since r²SCAN misplaces such a shell. Spin–orbit coupling is left out, though it is strong in the f shell of Ce. That near the conduction-band bottom, and at so high a charge, (−1/−3) may not lie in the gap at all, given the error of the correction for the cell's size."]}, "run_times": {"this_property": ["Our DFT code, r²SCAN single point (12 atoms, 4×4×4 k-mesh): 4 s on 4 vCPUs (AMD EPYC 9R45).", "Our DFT code, HSE06 single point with band energies (12 atoms, 36 k-points, bands at 4 k-points): 48 s on 16 vCPUs (AMD EPYC).", "Our DFT code, r²SCAN single point with band energies (12 atoms, 5×5×5 k-mesh, bands at 4 k-points): 12 s on 4 vCPUs (AMD EPYC).", "Our DFT code, r²SCAN DFPT Γ-point phonons, permittivity and Born charges with their ground state (12 atoms, 4×4×4 k-mesh, further k-points of its own for the field's response): 31 s on 16 vCPUs (AMD EPYC).", "pydefect, finite-size charge corrections, 34 runs: 2 to 3 s each on 4 vCPUs, summing to 85 s.", "Its runs, timed or not, include those on the perfect crystal, and any on an element, but not those behind its hull of competing phases."]}}